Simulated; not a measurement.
{"formula": "BiSb3S6", "space_group": "P2_1/m", "property": "large polarons", "method": {"name": "r²SCAN+rVV10, by Fröhlich's model and Feynman's solution of it, from the band masses, the Born charges and the vibrations at Γ, with the response to a field in r²SCAN", "program": "dft", "known_error": "In our tests on six simple semiconductors and halides, the electrons' coupling lay within 20% of the value that follows from measurements in five (listed by Devreese, arXiv:cond-mat/0004497) and was half of it in CuCl (whose measured phonon we took from memory), and holes, edges of d or f bands and compounds of Pb, Bi or Po weren't tested."}, "notes": ["Spin–orbit coupling is left out. Where an edge is made of the levels of Bi or Sb, other than s levels, it can change that carrier's mass severalfold, and the other values change with the mass.", "Masses are in electron masses, at the polar phonons' energy from each band edge, and α is the Fröhlich coupling. The model leaves out short-range forces, which can trap a carrier whatever its α.", "Here k is in the reciprocal vectors of the cell that is given.", "The remaining notes are on the crystal's structure and ground state.", "Without spin–orbit coupling, a narrow gap in r²SCAN+rVV10 of a compound of Sb, Te, Hg or Tl can be too wide as well as too narrow.", "With spin–orbit coupling a gap in r²SCAN+rVV10 is usually too narrow, so it needn't be nearer the real one than the gap without."], "caution": "Some of these results are doubtful; see the notes after them.", "structure": {"cell": {"a": 11.314, "b": 3.868, "c": 11.591, "beta": 100.21}, "sites": [["Bi", "2e", 0.1803, 0.25, 0.0144], ["Sb", "2e", 0.3419, 0.25, 0.4112], ["Sb", "2e", 0.5783, 0.25, 0.1589], ["Sb", "2e", 0.9665, 0.25, 0.6916], ["S", "2e", 0.1245, 0.25, 0.4525], ["S", "2e", 0.2715, 0.25, 0.7945], ["S", "2e", 0.62, 0.25, 0.4437], ["S", "2e", 0.6159, 0.25, 0.9572], ["S", "2e", 0.7844, 0.25, 0.7751], ["S", "2e", 0.9591, 0.25, 0.1152]], "relaxed_in": "r²SCAN+rVV10", "starting_structure": "a calculated one from the Alexandria database"}, "values": {"electron_frohlich_coupling": 1.34, "electron_polaron_binding_meV": 35, "electron_polaron_mass_m_e": null, "hole_frohlich_coupling": 2.68, "hole_polaron_binding_meV": 68, "hole_polaron_mass_m_e": 3.4, "mean_longitudinal_polar_phonon_meV": 25}, "ground_state": {"method": "r²SCAN+rVV10", "program": "dft", "energy_above_hull_meV_per_atom": 22, "magnetic_order": "none"}, "notes_on_the_results": {"notes": ["ε∞ is 11.59 and ε₀ is 95.1, and 1/ε∞ − 1/ε₀, as a mean over directions, is 0.0762. The longitudinal polar modes that screen most lie between 15 and 37 meV.", "Electrons, at Γ: the conductivity mass is 0.38, and α uses ⟨√m⟩² = 0.54. Summed over the polar modes, α is 1.34, and with a mean phonon of 25 meV the length √(ħ/2mω) is 16.7 Å. The polaron is bound by 34.6 meV, and its mass is 0.53. With the band's anisotropy, the coupling adds to the polaron's mass, to first order, as α = 1.71 would in a round band. By direction and band, the masses run from about 0.26 to 3.0 or more, so one mass stands for them only roughly. The conductivity mass and the polaron's mass are unsure, since they depend on how the band is interpolated and averaged between the calculated directions. So the polaron's mass counts as no value.", "Holes, at the zone-boundary point k = (0, 0, 0.5): the conductivity mass is 1.8, and α uses ⟨√m⟩² = 2.0. Summed over the polar modes, α is 2.68, and with a mean phonon of 24 meV the length √(ħ/2mω) is 8.9 Å. The polaron is bound by 67.8 meV, and its mass is 3.4. With the band's anisotropy, the coupling adds to the polaron's mass, to first order, as α = 3.23 would in a round band. By direction and band, the masses run from about 0.91 to 5.6 or more, so one mass stands for them only roughly.", "Each band within 0.12 eV of an edge is calculated out to 0.4 Å⁻¹ from it, and interpolated smoothly between the calculated directions. The conductivity mass is from the carriers' mean squared speed in those bands, by Boltzmann's weights. Their kT is set to two fifths of the phonons' energy, so that a parabolic band's current would be carried at that energy.", "For the coupling and the range of masses, a band is taken as a parabola in each direction, which understates α and the polaron's mass where it flattens further out. Where it doesn't reach the phonons' energy, the parabola is fitted where it comes nearest to that, and is rough. In the coupling, a split-off band counts by its Boltzmann factor at 300 K, or is left out if it's over 0.04 eV away and flat in some direction. A polaron's mass is the conductivity mass times the factor that Feynman's whole solution gives for the ellipsoid that best fits its band.", "With so narrow a calculated gap, ε∞ and a light band's mass can be far off, and the polarons' values with them."]}, "run_times": {"this_property": ["r²SCAN+rVV10 finite-difference Γ-point phonons with their ground state, 2 runs (20 atoms): 4.9 min (48 k-points) and 24 min (200 k-points) on 16 vCPUs (AMD EPYC).", "r²SCAN DFPT permittivity and Born charges with their ground state (20 atoms, 48 k-points, further k-points of its own for the field's response): 96 s on 16 vCPUs (Intel Xeon 6975P-C).", "r²SCAN+rVV10 single point with band energies, 3 runs (20 atoms, 48 k-points): from 19 s (bands at 105 k-points) to 57 s (bands at 169 k-points) on 16 vCPUs, summing to 99 s.", "Together these used 8.5 vCPU-hours."]}}